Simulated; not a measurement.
{"formula": "Cs2AgInCl6", "space_group": "Fm-3m", "property": "dielectric response", "method": {"name": "r²SCAN perturbation theory for the field, and r²SCAN+rVV10 finite displacements for the vibrations, at 0 K", "program": "dft", "known_error": "In our tests against measurements, in r²SCAN, electronic permittivities under 5, in transition metals' compounds, were typically 10% off (4 crystals), and static ones under 20 were 4% off (85, mostly measured at room temperature)."}, "notes": ["The indices and the reflectance, at normal incidence, hold well below the gap and above the vibrations, and the polarisability is by Clausius and Mossotti's relation.", "Tensors have x along a and y in the plane of a and b, and a Born tensor is that of the atom at its site's listed position, with a row for each direction of the field.", "The listed frequencies are harmonic, at Γ and transverse, with each degenerate set given once. Stability away from Γ wasn't calculated.", "The remaining notes are on the crystal's structure and ground state.", "r²SCAN+rVV10 puts Cu's and Ag's filled d levels too high, so such a compound's gap is typically 1 to 2 eV too narrow, and can close."], "structure": {"cell": {"a": 10.423}, "sites": [["Cs", "8c", 0.25, 0.25, 0.25], ["Ag", "4a", 0, 0, 0], ["In", "4b", 0.5, 0.5, 0.5], ["Cl", "24e", 0.2576, 0, 0]], "relaxed_in": "r²SCAN+rVV10", "starting_structure": "a measured one from the Crystallography Open Database"}, "values": {"static_permittivity": 7.86, "electronic_permittivity": 3.44, "ionic_permittivity": 4.42, "refractive_index": 1.85, "principal_refractive_indices": [1.854, 1.854, 1.854], "birefringence": 0.0, "reflectance_below_the_gap": 0.09, "electronic_polarisability_Å3_per_formula_unit": 30.3, "static_permittivity_tensor": [[7.86, 0, 0], [0, 7.86, 0], [0, 0, 7.86]], "electronic_permittivity_tensor": [[3.44, 0, 0], [0, 3.44, 0], [0, 0, 3.44]], "born_charges_e": [{"site": "Cs", "mean": 1.33}, {"site": "Ag", "mean": 1.34}, {"site": "In", "mean": 3.57}, {"site": "Cl", "mean": -1.26, "tensor": [[-1.95, 0, 0], [0, -0.92, 0], [0, 0, -0.92]]}], "infrared_active_frequencies_cm-1": [55, 88, 138, 263], "permittivity_that_each_adds": [0.05, 3.08, 0.65, 0.63], "other_optical_frequencies_cm-1": [46, 51, 96, 137, 173, 293], "highest_polar_longitudinal_frequency_cm-1": 290}, "measured": ["The measured highest Raman-active phonon that isn't an LO mode is 298 cm⁻¹, by Raman spectroscopy (Ivashchenko et al., Chemistry – A European Journal, 2025).", "A measured frequency includes anharmonicity, which a harmonic one leaves out, and a mode that the measurement doesn't see can lie higher.", "Measured: highest zone-centre phonon 298 cm⁻¹ (powder, Raman spectroscopy)."], "ground_state": {"method": "r²SCAN+rVV10", "program": "dft", "energy_above_hull_meV_per_atom": 0, "magnetic_order": "none"}, "notes_on_the_results": {"notes": ["Of the 4.42 that the ions add to the mean permittivity, 3.08 comes from the vibration at 88 cm⁻¹ (kinetic energy 51% Cl, 34% Ag and 12% Cs), 0.65 from that at 138 cm⁻¹ (51% In, 33% Cl and 15% Ag) and 0.63 from that at 263 cm⁻¹ (81% Cl and 18% In). The polar vibrations' mean frequency, weighted by what each adds and taken over inverse squares, is 100 cm⁻¹.", "The lowest optical vibration's kinetic energy is 100% Cl, and the highest one's 100% Cl.", "The structure's symmetry forbids piezoelectricity."]}, "run_times": {"this_property": ["r²SCAN+rVV10 finite-difference Γ-point phonons with their ground state (10 atoms, 4×4×4 k-mesh): 26 s on 16 vCPUs (AMD EPYC).", "r²SCAN DFPT permittivity and Born charges with their ground state (10 atoms, 4×4×4 k-mesh, further k-points of its own for the field's response): 37 s on 4 vCPUs (Intel Xeon).", "Together these used 9.4 vCPU-minutes."]}}